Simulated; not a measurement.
{"formula": "CuGaTeSe", "space_group": "Cc", "property": "point defect", "of": {"defect": "Fe on Cu's site"}, "method": {"name": "HSE06 supercell at one k-point, with the atoms held where r²SCAN+rVV10 left them after a search in PBEsol, and corrected for its size", "program": "VASP 6.6.1, with our DFT code for the band gap and the permittivities, and pydefect 0.10.1 for the correction", "known_error": "Twelve levels of V to Ni in five semiconductors, none an oxide or halide, lay 0.2 eV too near the valence band on average and up to 0.75."}, "notes": ["Charges from +3 to −3 were calculated, in a supercell of 48 atoms whose images lie 10.8 Å apart. There, at one mean-value k-point, away from Γ, VASP relaxed 36 defect structures with PBEsol, and then, with r²SCAN+rVV10, the best at each charge that the defect held. A relaxation stops, often at its first step in the second functional, once it is predicted to gain under 4 meV more in the first or 8 meV in the second, and that gain is counted. One that runs out of steps may have up to 50 meV left. The size correction (after Kumagai and Oba) uses a static permittivity of 12.4 to 13.5 by axis.", "Where Fe has a partly filled d or f shell, its levels are less sure, since its structures and spins come from semilocal functionals, and a hybrid too can misplace such a shell.", "Only the nearest neighbours are listed, so longer bonds may be left out.", "The remaining notes are on the crystal's structure and ground state.", "r²SCAN+rVV10 puts Cu's and Ag's filled d levels too high, so such a compound's gap is typically 0.6 to 1.1 eV too narrow, and can close."], "values": {"host_band_gap_eV": 1.36, "stable_charges": [1, 0], "transition_levels": [{"charges": "+1/0", "above_valence_band_eV": 0.81, "below_conduction_band_eV": 0.55}]}, "structure": {"cell": {"a": 8.189, "b": 8.187, "c": 7.026, "beta": 125.01}, "sites": [["Cu", "4a", 0, 0.138, 0], ["Ga", "4a", 0.0242, 0.3854, 0.4995], ["Te", "4a", 0.1337, 0.1195, 0.7503], ["Se", "4a", 0.1417, 0.3725, 0.2492]], "relaxed_in": "r²SCAN+rVV10", "starting_structure": "a calculated one from the Open Quantum Materials Database"}, "ground_state": {"method": "r²SCAN+rVV10", "program": "our DFT code", "energy_above_hull_meV_per_atom": 14, "magnetic_order": "none"}, "notes_on_the_results": {"notes": ["VASP then ran HSE06 on three of the defect's structures and on the perfect cell, with the atoms held. Those are the states that were stable in r²SCAN or might become so, with any other spin that lay lowest in PBEsol but that neither of the two could hold, and the hybrid hasn't tested any other charge. The valence-band top is the perfect cell's highest level, moved by r²SCAN's step from its k-point to the true top, and the gap of 1.4 eV is HSE06's by our DFT code. These values leave out spin–orbit coupling, which narrows the ground state's gap by 0.08 eV.", "As the Fermi level rises through the gap, the defect's charge goes from +1 to 0. (+1/0) lies 0.81 eV above the valence-band top and 0.55 eV below the conduction-band bottom. No negative state was found to be stable in the gap.", "Counting from the valence-band top, the study from r²SCAN+rVV10's energies, in the same gap, has (+1/0) at 0.62 eV.", "At a charge of +1, with four unpaired electrons and 95% of the atoms' spin on one Fe, it has 2 Se at 2.44 Å and 2 Te at 2.62 to 2.65 Å, where Cu had 2 Se at 2.40 Å and 2 Te at 2.55 Å. At a charge of 0, with three unpaired electrons and 98% of the atoms' spin on one Fe, it has 2 Se at 2.42 Å and 2 Te at 2.58 Å, where Cu had 2 Se at 2.40 Å and 2 Te at 2.55 Å.", "In HSE06 some of the charge is in a band at a charge of +3, so that state is left out."]}, "run_times": {"this_property": ["Our DFT code, r²SCAN single point, 2 runs (8 atoms): 7 s (60 k-points) and 16 s (200 k-points) on 4 vCPUs (AMD EPYC).", "Our DFT code, r²SCAN single point with band energies (8 atoms, 128 k-points, bands at 172 k-points): 19 s on 16 vCPUs (AMD EPYC).", "Our DFT code, r²SCAN single point with band energies (8 atoms, 128 k-points, bands at 5 k-points): 12 s on 4 vCPUs (AMD EPYC).", "Our DFT code, HSE06 single point with band energies (8 atoms, 75 k-points, bands at 2 k-points): 2.0 min on 16 vCPUs (AMD EPYC).", "Our DFT code, r²SCAN single point with band energies (8 atoms, 100 k-points, bands at 4 k-points): 14 s on 4 vCPUs (AMD EPYC).", "Our DFT code, r²SCAN DFPT Γ-point phonons, permittivity and Born charges with their ground state (8 atoms, 200 k-points, further k-points of its own for the field's response): 4.8 min on 16 vCPUs (AMD EPYC).", "pydefect, finite-size charge corrections, 41 runs: 2 to 3 s each on 4 vCPUs, summing to 96 s.", "Its runs, timed or not, include those on the perfect crystal, and the semilocal search for the defect's structures."]}}